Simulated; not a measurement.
{"series": "exchange with a surface group, as a guest atom changes (reaction: GeH₄(g) + Cl* → H* + GeH₃Cl(g); crystal: Si; face: (001)-2×1; cover of the other sites: Cl; at a surface Si atom)", "what_changes": "a guest atom", "about": "These values are gathered from the members' own records, and the series may have further members that aren't given here. A pair of members is compared in the methods that have both. The methods disagree on it if two put it in opposite orders, each by more than any stated margin, and it's otherwise too close to tell if one is within that margin. Signs are counted likewise. A percentage is null where the mean size is within the margin. Agreement between methods doesn't show that they're right.", "quantities": [{"quantity": "the barrier from the lowest earlier minimum on the surface to the saddle, in eV", "methods_and_checks": [{"for": ["none", "with one C atom just under the site", "with one Ge atom just under the site"], "about": "Plane-wave PAW DFT on slabs in the DFT code, with no zero-point terms. A learned potential proposed the structures, r²SCAN+rVV10 converged them, and any other method is a single point on those. This sort of step hasn't been checked against measurements. Where 17 of our saddles' energies from the gas were set against experiments, mostly for small molecules on silicon and metals, r²SCAN+rVV10 was off by 0.38 eV on average (70% of their mean size), and too low in 16. On the same structures the error was 0.30 eV (55%) in rev-vdW-DF2, 0.28 eV (51%) in RPBE. RPBE has no dispersion term, so can put a state that dispersion binds, as it does a large adsorbed molecule, far too high. The methods' agreement is therefore also counted without it. A value “on a cluster” is a hybrid's on the slab, corrected to the named method on a cluster that is cut from it, and so isn't independent of that hybrid's."}, {"for": ["with one P atom just under the site"], "about": "Plane-wave PAW DFT on slabs in the DFT code, with no zero-point terms. A learned potential proposed the structures, r²SCAN+rVV10 converged them, and any other method is a single point on those. This sort of step hasn't been checked against measurements. Where 17 of our saddles' energies from the gas were set against experiments, mostly for small molecules on silicon and metals, r²SCAN+rVV10 was off by 0.38 eV on average (70% of their mean size), and too low in 16. On the same structures the error was 0.30 eV (55%) in rev-vdW-DF2, 0.28 eV (51%) in RPBE. RPBE has no dispersion term, so can put a state that dispersion binds, as it does a large adsorbed molecule, far too high. The methods' agreement is therefore also counted without it."}], "members": [{"member": "none", "r²SCAN+rVV10": 1.62, "CCSD(T) on a cluster": 1.76, "HSE06-D3(BJ)": 1.57, "rev-vdW-DF2": 1.5, "RPBE": 2.07, "ωB97M-V": 1.66}, {"member": "with one C atom just under the site", "r²SCAN+rVV10": 1.57, "CCSD(T) on a cluster": 1.71, "HSE06-D3(BJ)": 1.51, "rev-vdW-DF2": 1.45, "RPBE": 2.08, "ωB97M-V": 1.62}, {"member": "with one Ge atom just under the site", "r²SCAN+rVV10": 1.64, "CCSD(T) on a cluster": 1.79, "HSE06-D3(BJ)": 1.59, "rev-vdW-DF2": 1.52, "RPBE": 2.08, "ωB97M-V": 1.69}, {"member": "with one P atom just under the site", "note": "Its value was withheld."}], "agreement": {"margin": 0.03, "all methods but CCSD(T) on a cluster and RPBE": {"on_each_member's_sign": {"agree": 3, "disagree": 0}, "on_each_pair's_order": {"agree": 2, "disagree": 0, "too_close_to_tell": 1}}, "all methods": {"on_each_member's_sign": {"agree": 3, "disagree": 0}, "on_each_pair's_order": {"agree": 0, "disagree": 0, "too_close_to_tell": 3}}, "HSE06-D3(BJ) against r²SCAN+rVV10": {"on_each_member's_sign": {"agree": 3, "disagree": 0}, "on_each_pair's_order": {"agree": 2, "disagree": 0, "too_close_to_tell": 1}, "mean_difference": -0.0533, "mean_absolute_difference_as_percent_of_the_mean_size": 3.3, "mean_absolute_difference_in_changes_between_members_as_percent_of_their_mean_size": 14.3}, "rev-vdW-DF2 against r²SCAN+rVV10": {"on_each_member's_sign": {"agree": 3, "disagree": 0}, "on_each_pair's_order": {"agree": 2, "disagree": 0, "too_close_to_tell": 1}, "mean_difference": -0.12, "mean_absolute_difference_as_percent_of_the_mean_size": 7.5, "mean_absolute_difference_in_changes_between_members_as_percent_of_their_mean_size": 0.0}, "ωB97M-V against r²SCAN+rVV10": {"on_each_member's_sign": {"agree": 3, "disagree": 0}, "on_each_pair's_order": {"agree": 2, "disagree": 0, "too_close_to_tell": 1}, "mean_difference": 0.0467, "mean_absolute_difference_as_percent_of_the_mean_size": 2.9, "mean_absolute_difference_in_changes_between_members_as_percent_of_their_mean_size": 14.3}, "CCSD(T) on a cluster against r²SCAN+rVV10": {"on_each_member's_sign": {"agree": 3, "disagree": 0}, "on_each_pair's_order": {"agree": 2, "disagree": 0, "too_close_to_tell": 1}, "mean_difference": 0.143, "mean_absolute_difference_as_percent_of_the_mean_size": 8.9, "mean_absolute_difference_in_changes_between_members_as_percent_of_their_mean_size": 14.3}, "RPBE against r²SCAN+rVV10": {"on_each_member's_sign": {"agree": 3, "disagree": 0}, "on_each_pair's_order": {"agree": 0, "disagree": 0, "too_close_to_tell": 3}, "mean_difference": 0.467, "mean_absolute_difference_as_percent_of_the_mean_size": 29.0, "mean_absolute_difference_in_changes_between_members_as_percent_of_their_mean_size": 100.0}}}, {"quantity": "the largest rise on the whole way from the reactants to the products, any desorption included, in eV", "methods_and_checks": [{"for": ["none", "with one C atom just under the site", "with one Ge atom just under the site"], "about": "Plane-wave PAW DFT on slabs in the DFT code, with no zero-point terms. A learned potential proposed the structures, r²SCAN+rVV10 converged them, and any other method is a single point on those. This sort of step hasn't been checked against measurements. Where 17 of our saddles' energies from the gas were set against experiments, mostly for small molecules on silicon and metals, r²SCAN+rVV10 was off by 0.38 eV on average (70% of their mean size), and too low in 16. On the same structures the error was 0.30 eV (55%) in rev-vdW-DF2, 0.28 eV (51%) in RPBE. RPBE has no dispersion term, so can put a state that dispersion binds, as it does a large adsorbed molecule, far too high. The methods' agreement is therefore also counted without it. A value “on a cluster” is a hybrid's on the slab, corrected to the named method on a cluster that is cut from it, and so isn't independent of that hybrid's."}, {"for": ["with one P atom just under the site"], "about": "Plane-wave PAW DFT on slabs in the DFT code, with no zero-point terms. A learned potential proposed the structures, r²SCAN+rVV10 converged them, and any other method is a single point on those. This sort of step hasn't been checked against measurements. Where 17 of our saddles' energies from the gas were set against experiments, mostly for small molecules on silicon and metals, r²SCAN+rVV10 was off by 0.38 eV on average (70% of their mean size), and too low in 16. On the same structures the error was 0.30 eV (55%) in rev-vdW-DF2, 0.28 eV (51%) in RPBE. RPBE has no dispersion term, so can put a state that dispersion binds, as it does a large adsorbed molecule, far too high. The methods' agreement is therefore also counted without it."}], "members": [{"member": "none", "r²SCAN+rVV10": 1.62, "CCSD(T) on a cluster": 1.76, "HSE06-D3(BJ)": 1.57, "rev-vdW-DF2": 1.5, "RPBE": 2.19, "ωB97M-V": 1.66}, {"member": "with one C atom just under the site", "r²SCAN+rVV10": 1.57, "CCSD(T) on a cluster": 1.71, "HSE06-D3(BJ)": 1.51, "rev-vdW-DF2": 1.45, "RPBE": 2.16, "ωB97M-V": 1.62}, {"member": "with one Ge atom just under the site", "r²SCAN+rVV10": 1.64, "CCSD(T) on a cluster": 1.79, "HSE06-D3(BJ)": 1.59, "rev-vdW-DF2": 1.52, "RPBE": 2.2, "ωB97M-V": 1.69}, {"member": "with one P atom just under the site", "note": "Its value was withheld."}], "agreement": {"margin": 0.03, "all methods but CCSD(T) on a cluster and RPBE": {"on_each_member's_sign": {"agree": 3, "disagree": 0}, "on_each_pair's_order": {"agree": 2, "disagree": 0, "too_close_to_tell": 1}}, "all methods": {"on_each_member's_sign": {"agree": 3, "disagree": 0}, "on_each_pair's_order": {"agree": 1, "disagree": 0, "too_close_to_tell": 2}}, "HSE06-D3(BJ) against r²SCAN+rVV10": {"on_each_member's_sign": {"agree": 3, "disagree": 0}, "on_each_pair's_order": {"agree": 2, "disagree": 0, "too_close_to_tell": 1}, "mean_difference": -0.0533, "mean_absolute_difference_as_percent_of_the_mean_size": 3.3, "mean_absolute_difference_in_changes_between_members_as_percent_of_their_mean_size": 14.3}, "rev-vdW-DF2 against r²SCAN+rVV10": {"on_each_member's_sign": {"agree": 3, "disagree": 0}, "on_each_pair's_order": {"agree": 2, "disagree": 0, "too_close_to_tell": 1}, "mean_difference": -0.12, "mean_absolute_difference_as_percent_of_the_mean_size": 7.5, "mean_absolute_difference_in_changes_between_members_as_percent_of_their_mean_size": 0.0}, "ωB97M-V against r²SCAN+rVV10": {"on_each_member's_sign": {"agree": 3, "disagree": 0}, "on_each_pair's_order": {"agree": 2, "disagree": 0, "too_close_to_tell": 1}, "mean_difference": 0.0467, "mean_absolute_difference_as_percent_of_the_mean_size": 2.9, "mean_absolute_difference_in_changes_between_members_as_percent_of_their_mean_size": 14.3}, "CCSD(T) on a cluster against r²SCAN+rVV10": {"on_each_member's_sign": {"agree": 3, "disagree": 0}, "on_each_pair's_order": {"agree": 2, "disagree": 0, "too_close_to_tell": 1}, "mean_difference": 0.143, "mean_absolute_difference_as_percent_of_the_mean_size": 8.9, "mean_absolute_difference_in_changes_between_members_as_percent_of_their_mean_size": 14.3}, "RPBE against r²SCAN+rVV10": {"on_each_member's_sign": {"agree": 3, "disagree": 0}, "on_each_pair's_order": {"agree": 1, "disagree": 0, "too_close_to_tell": 2}, "mean_difference": 0.573, "mean_absolute_difference_as_percent_of_the_mean_size": 35.6, "mean_absolute_difference_in_changes_between_members_as_percent_of_their_mean_size": 42.9}}}, {"quantity": "the saddle's energy from the gas, in eV", "methods_and_checks": [{"for": ["none", "with one C atom just under the site", "with one Ge atom just under the site"], "about": "Plane-wave PAW DFT on slabs in the DFT code, with no zero-point terms. A learned potential proposed the structures, r²SCAN+rVV10 converged them, and any other method is a single point on those. This sort of step hasn't been checked against measurements. Where 17 of our saddles' energies from the gas were set against experiments, mostly for small molecules on silicon and metals, r²SCAN+rVV10 was off by 0.38 eV on average (70% of their mean size), and too low in 16. On the same structures the error was 0.30 eV (55%) in rev-vdW-DF2, 0.28 eV (51%) in RPBE. RPBE has no dispersion term, so can put a state that dispersion binds, as it does a large adsorbed molecule, far too high. The methods' agreement is therefore also counted without it. A value “on a cluster” is a hybrid's on the slab, corrected to the named method on a cluster that is cut from it, and so isn't independent of that hybrid's."}, {"for": ["with one P atom just under the site"], "about": "Plane-wave PAW DFT on slabs in the DFT code, with no zero-point terms. A learned potential proposed the structures, r²SCAN+rVV10 converged them, and any other method is a single point on those. This sort of step hasn't been checked against measurements. Where 17 of our saddles' energies from the gas were set against experiments, mostly for small molecules on silicon and metals, r²SCAN+rVV10 was off by 0.38 eV on average (70% of their mean size), and too low in 16. On the same structures the error was 0.30 eV (55%) in rev-vdW-DF2, 0.28 eV (51%) in RPBE. RPBE has no dispersion term, so can put a state that dispersion binds, as it does a large adsorbed molecule, far too high. The methods' agreement is therefore also counted without it."}], "members": [{"member": "none", "r²SCAN+rVV10": 1.51, "CCSD(T) on a cluster": 1.63, "HSE06-D3(BJ)": 1.41, "rev-vdW-DF2": 1.39, "RPBE": 2.19, "ωB97M-V": 1.52}, {"member": "with one C atom just under the site", "r²SCAN+rVV10": 1.43, "CCSD(T) on a cluster": 1.55, "HSE06-D3(BJ)": 1.31, "rev-vdW-DF2": 1.31, "RPBE": 2.16, "ωB97M-V": 1.44}, {"member": "with one Ge atom just under the site", "r²SCAN+rVV10": 1.53, "CCSD(T) on a cluster": 1.65, "HSE06-D3(BJ)": 1.43, "rev-vdW-DF2": 1.41, "RPBE": 2.2, "ωB97M-V": 1.56}, {"member": "with one P atom just under the site", "note": "Its value was withheld."}], "agreement": {"margin": 0.03, "all methods but CCSD(T) on a cluster and RPBE": {"on_each_member's_sign": {"agree": 3, "disagree": 0}, "on_each_pair's_order": {"agree": 2, "disagree": 0, "too_close_to_tell": 1}}, "all methods": {"on_each_member's_sign": {"agree": 3, "disagree": 0}, "on_each_pair's_order": {"agree": 1, "disagree": 0, "too_close_to_tell": 2}}, "HSE06-D3(BJ) against r²SCAN+rVV10": {"on_each_member's_sign": {"agree": 3, "disagree": 0}, "on_each_pair's_order": {"agree": 2, "disagree": 0, "too_close_to_tell": 1}, "mean_difference": -0.107, "mean_absolute_difference_as_percent_of_the_mean_size": 7.2, "mean_absolute_difference_in_changes_between_members_as_percent_of_their_mean_size": 20.0}, "rev-vdW-DF2 against r²SCAN+rVV10": {"on_each_member's_sign": {"agree": 3, "disagree": 0}, "on_each_pair's_order": {"agree": 2, "disagree": 0, "too_close_to_tell": 1}, "mean_difference": -0.12, "mean_absolute_difference_as_percent_of_the_mean_size": 8.1, "mean_absolute_difference_in_changes_between_members_as_percent_of_their_mean_size": 0.0}, "ωB97M-V against r²SCAN+rVV10": {"on_each_member's_sign": {"agree": 3, "disagree": 0}, "on_each_pair's_order": {"agree": 2, "disagree": 0, "too_close_to_tell": 1}, "mean_difference": 0.0167, "mean_absolute_difference_as_percent_of_the_mean_size": 1.1, "mean_absolute_difference_in_changes_between_members_as_percent_of_their_mean_size": 20.0}, "CCSD(T) on a cluster against r²SCAN+rVV10": {"on_each_member's_sign": {"agree": 3, "disagree": 0}, "on_each_pair's_order": {"agree": 2, "disagree": 0, "too_close_to_tell": 1}, "mean_difference": 0.12, "mean_absolute_difference_as_percent_of_the_mean_size": 8.1, "mean_absolute_difference_in_changes_between_members_as_percent_of_their_mean_size": 0.0}, "RPBE against r²SCAN+rVV10": {"on_each_member's_sign": {"agree": 3, "disagree": 0}, "on_each_pair's_order": {"agree": 1, "disagree": 0, "too_close_to_tell": 2}, "mean_difference": 0.693, "mean_absolute_difference_as_percent_of_the_mean_size": 46.5, "mean_absolute_difference_in_changes_between_members_as_percent_of_their_mean_size": 60.0}}}, {"quantity": "the adsorption energy, in eV", "methods_and_checks": [{"for": ["none", "with one C atom just under the site", "with one Ge atom just under the site"], "about": "Plane-wave PAW DFT on slabs in the DFT code, with no zero-point terms. A learned potential proposed the structures, r²SCAN+rVV10 converged them, and any other method is a single point on those. This sort of step hasn't been checked against measurements. Where 17 of our saddles' energies from the gas were set against experiments, mostly for small molecules on silicon and metals, r²SCAN+rVV10 was off by 0.38 eV on average (70% of their mean size), and too low in 16. On the same structures the error was 0.30 eV (55%) in rev-vdW-DF2, 0.28 eV (51%) in RPBE. RPBE has no dispersion term, so can put a state that dispersion binds, as it does a large adsorbed molecule, far too high. The methods' agreement is therefore also counted without it. A value “on a cluster” is a hybrid's on the slab, corrected to the named method on a cluster that is cut from it, and so isn't independent of that hybrid's."}, {"for": ["with one P atom just under the site"], "about": "Plane-wave PAW DFT on slabs in the DFT code, with no zero-point terms. A learned potential proposed the structures, r²SCAN+rVV10 converged them, and any other method is a single point on those. This sort of step hasn't been checked against measurements. Where 17 of our saddles' energies from the gas were set against experiments, mostly for small molecules on silicon and metals, r²SCAN+rVV10 was off by 0.38 eV on average (70% of their mean size), and too low in 16. On the same structures the error was 0.30 eV (55%) in rev-vdW-DF2, 0.28 eV (51%) in RPBE. RPBE has no dispersion term, so can put a state that dispersion binds, as it does a large adsorbed molecule, far too high. The methods' agreement is therefore also counted without it."}], "members": [{"member": "none", "r²SCAN+rVV10": -0.11, "CCSD(T) on a cluster": -0.14, "HSE06-D3(BJ)": -0.17, "rev-vdW-DF2": -0.11, "RPBE": 0.12, "ωB97M-V": -0.14}, {"member": "with one C atom just under the site", "r²SCAN+rVV10": -0.14, "CCSD(T) on a cluster": -0.17, "HSE06-D3(BJ)": -0.2, "rev-vdW-DF2": -0.14, "RPBE": 0.09, "ωB97M-V": -0.17}, {"member": "with one Ge atom just under the site", "r²SCAN+rVV10": -0.11, "CCSD(T) on a cluster": -0.14, "HSE06-D3(BJ)": -0.17, "rev-vdW-DF2": -0.11, "RPBE": 0.12, "ωB97M-V": -0.14}, {"member": "with one P atom just under the site", "note": "Its own record lists a doubt. The program warned of one of its states in HSE06-D3(BJ).", "r²SCAN+rVV10": -0.14, "HSE06-D3(BJ)": -0.19, "rev-vdW-DF2": -0.13, "RPBE": 0.08}], "agreement": {"margin": 0.03, "all methods but CCSD(T) on a cluster and RPBE": {"on_each_member's_sign": {"agree": 4, "disagree": 0}, "on_each_pair's_order": {"agree": 0, "disagree": 0, "too_close_to_tell": 6}}, "all methods": {"on_each_member's_sign": {"agree": 0, "disagree": 4}, "on_each_pair's_order": {"agree": 0, "disagree": 0, "too_close_to_tell": 6}}, "HSE06-D3(BJ) against r²SCAN+rVV10": {"on_each_member's_sign": {"agree": 4, "disagree": 0}, "on_each_pair's_order": {"agree": 0, "disagree": 0, "too_close_to_tell": 6}, "mean_difference": -0.0575, "mean_absolute_difference_as_percent_of_the_mean_size": 46.0, "mean_absolute_difference_in_changes_between_members_as_percent_of_their_mean_size": null}, "rev-vdW-DF2 against r²SCAN+rVV10": {"on_each_member's_sign": {"agree": 4, "disagree": 0}, "on_each_pair's_order": {"agree": 0, "disagree": 0, "too_close_to_tell": 6}, "mean_difference": 0.0025, "mean_absolute_difference_as_percent_of_the_mean_size": 2.0, "mean_absolute_difference_in_changes_between_members_as_percent_of_their_mean_size": null}, "ωB97M-V against r²SCAN+rVV10": {"on_each_member's_sign": {"agree": 3, "disagree": 0}, "on_each_pair's_order": {"agree": 0, "disagree": 0, "too_close_to_tell": 3}, "mean_difference": -0.03, "mean_absolute_difference_as_percent_of_the_mean_size": 25.0, "mean_absolute_difference_in_changes_between_members_as_percent_of_their_mean_size": null}, "RPBE against r²SCAN+rVV10": {"on_each_member's_sign": {"agree": 0, "disagree": 4}, "on_each_pair's_order": {"agree": 0, "disagree": 0, "too_close_to_tell": 6}, "mean_difference": 0.228, "mean_absolute_difference_as_percent_of_the_mean_size": 182.0, "mean_absolute_difference_in_changes_between_members_as_percent_of_their_mean_size": null}, "CCSD(T) on a cluster against r²SCAN+rVV10": {"on_each_member's_sign": {"agree": 3, "disagree": 0}, "on_each_pair's_order": {"agree": 0, "disagree": 0, "too_close_to_tell": 3}, "mean_difference": -0.03, "mean_absolute_difference_as_percent_of_the_mean_size": 25.0, "mean_absolute_difference_in_changes_between_members_as_percent_of_their_mean_size": null}}}, {"quantity": "the reaction energy, in eV", "methods_and_checks": [{"for": ["none", "with one C atom just under the site", "with one Ge atom just under the site"], "about": "Plane-wave PAW DFT on slabs in the DFT code, with no zero-point terms. A learned potential proposed the structures, r²SCAN+rVV10 converged them, and any other method is a single point on those. This sort of step hasn't been checked against measurements. Where 17 of our saddles' energies from the gas were set against experiments, mostly for small molecules on silicon and metals, r²SCAN+rVV10 was off by 0.38 eV on average (70% of their mean size), and too low in 16. On the same structures the error was 0.30 eV (55%) in rev-vdW-DF2, 0.28 eV (51%) in RPBE. RPBE has no dispersion term, so can put a state that dispersion binds, as it does a large adsorbed molecule, far too high. The methods' agreement is therefore also counted without it. A value “on a cluster” is a hybrid's on the slab, corrected to the named method on a cluster that is cut from it, and so isn't independent of that hybrid's."}, {"for": ["with one P atom just under the site"], "about": "Plane-wave PAW DFT on slabs in the DFT code, with no zero-point terms. A learned potential proposed the structures, r²SCAN+rVV10 converged them, and any other method is a single point on those. This sort of step hasn't been checked against measurements. Where 17 of our saddles' energies from the gas were set against experiments, mostly for small molecules on silicon and metals, r²SCAN+rVV10 was off by 0.38 eV on average (70% of their mean size), and too low in 16. On the same structures the error was 0.30 eV (55%) in rev-vdW-DF2, 0.28 eV (51%) in RPBE. RPBE has no dispersion term, so can put a state that dispersion binds, as it does a large adsorbed molecule, far too high. The methods' agreement is therefore also counted without it."}], "members": [{"member": "none", "r²SCAN+rVV10": 0.25, "CCSD(T) on a cluster": 0.24, "HSE06-D3(BJ)": 0.28, "rev-vdW-DF2": 0.24, "RPBE": 0.03, "ωB97M-V": 0.24}, {"member": "with one C atom just under the site", "r²SCAN+rVV10": 0.21, "CCSD(T) on a cluster": 0.22, "HSE06-D3(BJ)": 0.23, "rev-vdW-DF2": 0.2, "RPBE": -0.07, "ωB97M-V": 0.22}, {"member": "with one Ge atom just under the site", "r²SCAN+rVV10": 0.26, "CCSD(T) on a cluster": 0.25, "HSE06-D3(BJ)": 0.28, "rev-vdW-DF2": 0.25, "RPBE": 0.05, "ωB97M-V": 0.25}, {"member": "with one P atom just under the site", "note": "Its own record lists a doubt. The program warned of one of its states in HSE06-D3(BJ).", "r²SCAN+rVV10": 0.27, "HSE06-D3(BJ)": 0.29, "rev-vdW-DF2": 0.25, "RPBE": 0.02}], "agreement": {"margin": 0.03, "all methods but CCSD(T) on a cluster and RPBE": {"on_each_member's_sign": {"agree": 4, "disagree": 0}, "on_each_pair's_order": {"agree": 1, "disagree": 0, "too_close_to_tell": 5}}, "all methods": {"on_each_member's_sign": {"agree": 1, "disagree": 1, "too_close_to_tell": 2}, "on_each_pair's_order": {"agree": 1, "disagree": 0, "too_close_to_tell": 5}}, "HSE06-D3(BJ) against r²SCAN+rVV10": {"on_each_member's_sign": {"agree": 4, "disagree": 0}, "on_each_pair's_order": {"agree": 3, "disagree": 0, "too_close_to_tell": 3}, "mean_difference": 0.0225, "mean_absolute_difference_as_percent_of_the_mean_size": 9.1, "mean_absolute_difference_in_changes_between_members_as_percent_of_their_mean_size": 15.8}, "rev-vdW-DF2 against r²SCAN+rVV10": {"on_each_member's_sign": {"agree": 4, "disagree": 0}, "on_each_pair's_order": {"agree": 3, "disagree": 0, "too_close_to_tell": 3}, "mean_difference": -0.0125, "mean_absolute_difference_as_percent_of_the_mean_size": 5.1, "mean_absolute_difference_in_changes_between_members_as_percent_of_their_mean_size": 15.8}, "ωB97M-V against r²SCAN+rVV10": {"on_each_member's_sign": {"agree": 3, "disagree": 0}, "on_each_pair's_order": {"agree": 0, "disagree": 0, "too_close_to_tell": 3}, "mean_difference": -0.00333, "mean_absolute_difference_as_percent_of_the_mean_size": 4.2, "mean_absolute_difference_in_changes_between_members_as_percent_of_their_mean_size": 40.0}, "RPBE against r²SCAN+rVV10": {"on_each_member's_sign": {"agree": 1, "disagree": 1, "too_close_to_tell": 2}, "on_each_pair's_order": {"agree": 3, "disagree": 0, "too_close_to_tell": 3}, "mean_difference": -0.24, "mean_absolute_difference_as_percent_of_the_mean_size": 97.0, "mean_absolute_difference_in_changes_between_members_as_percent_of_their_mean_size": 126.3}, "CCSD(T) on a cluster against r²SCAN+rVV10": {"on_each_member's_sign": {"agree": 3, "disagree": 0}, "on_each_pair's_order": {"agree": 0, "disagree": 0, "too_close_to_tell": 3}, "mean_difference": -0.00333, "mean_absolute_difference_as_percent_of_the_mean_size": 4.2, "mean_absolute_difference_in_changes_between_members_as_percent_of_their_mean_size": 40.0}}}]}